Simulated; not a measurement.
{"formula": "Al2GeO5", "space_group": "P-1", "property": "relaxed structure and formation energy", "method": {"name": "r²SCAN", "program": "dft", "known_error": "On oxides and halides in our tests, it missed measured formation enthalpies by 0.07 eV per atom and volumes by 1% on average. Its competing phases and elements may have used one too. Put on one zero, their energies agreed within 0.13 meV per atom in nine of ten, but about one magnetic run in fifty ended in another state."}, "notes": ["A learned potential took the relaxation's first steps, and DFT finished it. No distortion of lower symmetry was looked for, except any that an order of spins or orbitals brings, so the crystal may be unstable against one.", "The hull is built from a list of measured and predicted phases of these elements, in the same method. Most of those were relaxed by a learned potential and then loosely by DFT, which in a few left the potential's cell as it was.", "A label such as Al1 counts that element's sites, in the structure's order.", "The formation energy is relative to fcc Al, diamond Ge and O₂ molecules.", "The gap in r²SCAN is typically 20 to 30% too narrow, by our tests."], "structure": {"cell": {"a": 5.641, "b": 7.262, "c": 8.03, "alpha": 73.91, "beta": 89.86, "gamma": 78.86}, "sites": [["Al", "2i", 0.0446, 0.3177, 0.2971], ["Al", "2i", 0.1409, 0.9025, 0.3898], ["Al", "2i", 0.3392, 0.1078, 0.0885], ["Al", "2i", 0.4484, 0.7083, 0.6974], ["Ge", "2i", 0.2059, 0.7015, 0.066], ["Ge", "2i", 0.309, 0.2944, 0.6679], ["O", "2i", 0.048, 0.2918, 0.0597], ["O", "2i", 0.0583, 0.2833, 0.5475], ["O", "2i", 0.1367, 0.8826, 0.631], ["O", "2i", 0.1639, 0.8989, 0.159], ["O", "2i", 0.2519, 0.5117, 0.7326], ["O", "2i", 0.258, 0.4882, 0.2438], ["O", "2i", 0.3215, 0.1185, 0.3183], ["O", "2i", 0.3732, 0.1029, 0.8625], ["O", "2i", 0.4425, 0.7256, 0.4607], ["O", "2i", 0.4465, 0.7171, 0.9284]], "relaxed_in": "r²SCAN", "before_relaxation": {"source": "a guess, made by putting other elements into another crystal's structure, and relaxing or resizing it with learned potentials", "space_group": "P-1", "cell": {"a": 5.646, "b": 7.266, "c": 8.025, "alpha": 73.91, "beta": 89.77, "gamma": 78.82}, "sites": [["Al", "2i", 0.0446, 0.3174, 0.2973], ["Al", "2i", 0.1404, 0.9029, 0.3894], ["Al", "2i", 0.3386, 0.1082, 0.0882], ["Al", "2i", 0.4483, 0.709, 0.6972], ["Ge", "2i", 0.2062, 0.701, 0.0664], ["Ge", "2i", 0.309, 0.2948, 0.6679], ["O", "2i", 0.0476, 0.2926, 0.0593], ["O", "2i", 0.0579, 0.2838, 0.5479], ["O", "2i", 0.1368, 0.8827, 0.6308], ["O", "2i", 0.1634, 0.8993, 0.1585], ["O", "2i", 0.2521, 0.5122, 0.7324], ["O", "2i", 0.2583, 0.4876, 0.2442], ["O", "2i", 0.3215, 0.1185, 0.3182], ["O", "2i", 0.3731, 0.1028, 0.8624], ["O", "2i", 0.4422, 0.7255, 0.4604], ["O", "2i", 0.4469, 0.7166, 0.9288]]}}, "values": {"formation_energy_eV_per_atom": -2.762, "energy_above_hull_meV_per_atom": 0, "cohesive_energy_eV_per_atom": 5.92, "band_gap_eV": 4.86, "gap_is_direct": false, "least_direct_gap_eV": 4.97, "density_g_per_cm3": 4.43, "volume_Å3_per_atom": 9.68, "magnetic_order": "none", "dimensions_of_bonding": 3, "is_polar": false, "nearest_neighbours_Å": {"Ge–O": 1.74, "Al–O": 1.83}, "neighbours": {"Al1, Al2, Al3 and Al4": "6 O at 1.83 to 1.99 Å [AlO₆ octahedron, angles 80 to 105°]", "Ge1 and Ge2": "4 O at 1.74 to 1.77 Å [GeO₄ tetrahedron, angles 105 to 114°]", "O1, O2, O4, O5, O6, O8, O9 and O10": "1 Ge at 1.74 to 1.77 Å and 2 Al at 1.83 to 1.97 Å", "O3 and O7": "4 Al at 1.87 to 1.99 Å"}, "shortest_distances_of_other_pairs_Å": {"Al–Al": 2.81, "Al–Ge": 3.19, "Ge–Ge": 3.49}, "lowest_mixture_of_other_formulas": [{"formula": "Al2O3", "space_group": "R-3c", "share_of_atoms": 0.625, "formation_energy_eV_per_atom": -3.308, "structure_is_from": "the Materials Project"}, {"formula": "GeO2", "space_group": "P4_2/mnm", "share_of_atoms": 0.375, "formation_energy_eV_per_atom": -1.818, "structure_is_from": "the Materials Project"}], "energy_above_that_mixture_meV_per_atom": -12}, "notes_on_the_results": {"notes": ["Through its 6 O, each Al shares edges with 4 to 5 Al, and corners with 0 to 2 Al (Al–O–Al 163 to 165°) and 3 to 5 Ge. Through its 4 O, each Ge shares corners with 8 Al.", "Another structure of this formula, one from Alexandria in space group Pnnm, lies 21 meV per atom above the crystal.", "The relaxed crystal is itself among the listed phases, one built by analogy with a form of Al₂SiO₅.", "No moments survive from a start with parallel spins.", "The band gap is indirect, from a point near k = (−0.28, 0.22, 0.19) to Γ. The least direct gap lies at Γ. Here k is in the reciprocal axes of the conventional cell."]}, "run_times": {"relaxation_and_ground_state": ["The learned potential PET-MAD, first guess at the structure, which DFT may not use (32 atoms): 32 s on 4 vCPUs (Intel Xeon).", "r²SCAN single point, 2 runs (32 atoms): 10 s (36 k-points, spin-polarised) and 15 s (140 k-points) on 16 vCPUs (AMD EPYC).", "r²SCAN relaxation (32 atoms, 36 k-points, 4 steps): 9 s on 16 vCPUs (AMD EPYC).", "r²SCAN single point with band energies, 2 runs (32 atoms, 36 k-points): 7 s (bands at 22 k-points) and 19 s (bands at 140 k-points) on 16 vCPUs (AMD EPYC).", "Together these used 18 vCPU-minutes."]}}